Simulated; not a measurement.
{"formula": "YbPO4", "space_group": "I4_1/amd", "property": "a calculation that gave no result", "of": {"calculation": "small strains"}, "method": {"name": "small strains, for the crystal as relaxed in r²SCAN", "program": "The DFT code for the ground state"}, "notes": ["The remaining notes are on the crystal's structure and ground state.", "r²SCAN binds trivalent Yb too weakly, by about 0.6 eV for each Yb atom beyond its usual error, and divalent YbCl₂ by 0.4, in our tests against measurement. It also puts Yb's filled 4f levels too high, which narrows the gap of a compound of divalent Yb or closes it.", "Beside the open 4f shell of trivalent Ce, Eu or Yb, the gap in r²SCAN usually opens at the 4f levels, and was 4 to 8 times too narrow in our tests on five oxides.", "r²SCAN can choose the wrong magnetic order, or give one to a crystal that really has none."], "caution": "The crystal's structure or ground state is in some doubt; see the notes after the results.", "structure": {"origin_choice": 2, "cell": {"a": 6.826, "c": 5.966}, "sites": [["Yb", "4a", 0, 0.75, 0.125], ["P", "4b", 0, 0.25, 0.375], ["O", "16h", 0, 0.0741, 0.2134]], "relaxed_in": "r²SCAN", "starting_structure": "a measured one from the Crystallography Open Database"}, "ground_state": {"method": "r²SCAN", "program": "dft", "energy_above_hull_meV_per_atom": 0, "magnetic_order": "ferromagnetic", "kind_of_order_is_decided_in_this_method": false}, "notes_on_the_results": {"notes": ["A strained cell's calculation didn't finish.", "The remaining notes are on the crystal's structure and ground state.", "The magnetic order is undecided, since the lowest states are too close to rank with confidence.", "The gap depends on the order: in r²SCAN and on the same k-points, another state, with opposed spins and no net moment, has a gap that is 0.07 eV wider.", "The bands are those of the cell of 48 atoms that gives the energy. It is made of copies or near copies of a smaller one, of 12 atoms, but a fresh run in that ended 3.5 meV per atom higher, with a gap of 0.78 eV on its own k-mesh. Such a difference can come from another state of the electrons, from a slight distortion that is lost, or from the k-mesh.", "A further start on the same structure and k-points, with the DFT code's light search for a lower state, ended at the same energy. That search tries few states, and is no full test of this one's stability, so there may be a lower one, with other bands.", "No gap with spin–orbit coupling is given, since the r²SCAN runs with it weren't set up from these bands."]}, "run_times": {"this_calculation": ["r²SCAN relaxation in a fixed cell for the elastic constants, with its SCF unconverged, 3 runs (48 atoms, 105 k-points, spin-polarised): 12 to 46 min each on 16 vCPUs (AMD EPYC), summing to 83 min.", "r²SCAN relaxation in a fixed cell for the elastic constants (48 atoms, 105 k-points, spin-polarised, 5 steps): 44 min on 32 vCPUs (AMD EPYC).", "r²SCAN relaxation in a fixed cell for the elastic constants, out of memory (48 atoms, 105 k-points, spin-polarised): 4 s on 32 vCPUs (AMD EPYC).", "Together these used 46 vCPU-hours."]}}